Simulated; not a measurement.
{"formula": "V3FePt6", "space_group": "P2_1/m", "property": "relaxed structure and formation energy", "method": {"name": "r²SCAN", "program": "our DFT code", "known_error": "On magnetic metals in our tests, it missed measured formation enthalpies by 0.08 eV per atom and volumes by 2% on average. Its competing phases and elements may have used any of our builds. Put on one zero, their energies agreed within 0.13 meV per atom in nine of ten, but about one magnetic run in fifty ended in another state."}, "notes": ["A learned potential took the relaxation's first steps, and DFT finished it. No distortion of lower symmetry was looked for, except any that an order of spins or orbitals brings, so the crystal may be unstable against one.", "The values with spin–orbit coupling rest on a further run, with no atom moved and the spins started along c. All the others leave it out. In our tests on six compounds, our DFT code and VASP differed by 0.01 eV per atom on average in the coupling's effect on the formation energy.", "The hull is built from a list of measured and predicted phases of these elements, in the same method. Most of those were relaxed by a learned potential and then loosely by DFT, which in a few left the potential's cell as it was.", "In our tests the cohesive energies of 22 transition metals missed by 0.4 eV per atom on average, and a compound carries its elements' errors in proportion.", "The states at the Fermi level are averaged over about 0.1 eV.", "A label such as V1 counts that element's sites, in the structure's order.", "The formation energy is relative to bcc V, ferromagnetic bcc Fe and fcc Pt.", "Our list of phases has no other structure of this formula, so none was compared.", "r²SCAN puts the magnetic metals Cr, Fe and Co too low in energy beside many of their compounds, so one that has been made can seem unstable, most of all where that element is among its competing phases. In our tests, the formation energies of CoSb, Co₂P, Zr₂Co, HfCo₂, FeGe, FeSi and Cr₃Si lay about 0.1 to 0.2 eV per atom above measured ones, but those of Pt's alloys with Cr or Fe (CrPt₃, FePt, FePt₃ and Fe₃Pt) lay about as far below.", "r²SCAN can give a metal moments that are too large, or that the real one lacks, and can choose the wrong order."], "values": {"formation_energy_eV_per_atom": -0.533, "energy_above_hull_meV_per_atom": 55, "cohesive_energy_eV_per_atom": 5.81, "band_gap_eV": 0.0, "states_at_fermi_level_per_eV_per_atom": 0.68, "unenhanced_sommerfeld_coefficient_mJ_per_K2_per_mol_of_atoms": 1.6, "density_g_per_cm3": 15.9, "volume_Å3_per_atom": 14.41, "magnetic_order": "ferrimagnetic", "kind_of_order_is_decided_in_this_method": true, "net_moment_μB_per_formula_unit": 0.34, "formation_energy_with_spin_orbit_eV_per_atom": -0.522, "band_gap_with_spin_orbit_eV": 0.0, "states_at_fermi_level_with_spin_orbit_per_eV_per_atom": 0.66, "dimensions_of_bonding": 3, "is_polar": false, "nearest_neighbours_Å": {"Fe–Pt": 2.64, "V–Pt": 2.65, "Pt–Pt": 2.7}, "neighbours": {"V1": "8 Pt at 2.65 to 2.77 Å, 1 Fe at 2.70 Å and 3 V (2 at 2.80 and 1 at 2.81 Å) [anticuboctahedron]", "V2": "11 Pt at 2.67 to 2.81 Å and 1 V at 2.81 Å [anticuboctahedron]", "V3": "9 Pt at 2.67 to 2.81 Å, 1 Fe at 2.67 Å and 2 V at 2.80 Å [anticuboctahedron]", "Fe": "8 Pt at 2.64 to 2.81 Å, 2 V at 2.67 and 2.70 Å and 2 Fe at 2.75 Å [anticuboctahedron]", "Pt1 and Pt2": "3 Fe at 2.64 to 2.71 Å, 4 V at 2.65 to 2.78 Å and 5 Pt at 2.70 to 2.87 Å [anticuboctahedron]", "Pt3": "5 V at 2.67 to 2.74 Å, 6 Pt at 2.70 to 2.83 Å and 1 Fe at 2.81 Å [anticuboctahedron]", "Pt4": "4 V (1 at 2.67, 2 at 2.74 and 1 at 2.78 Å) and 8 Pt at 2.72 to 2.87 Å [anticuboctahedron]", "Pt5": "4 V (1 at 2.65, 2 at 2.71 and 1 at 2.81 Å), 1 Fe at 2.70 Å and 7 Pt at 2.73 to 2.78 Å [anticuboctahedron]", "Pt6": "5 Pt at 2.70 to 2.75 Å and 7 V at 2.71 to 2.81 Å [anticuboctahedron]"}, "lowest_mixture_of_other_formulas": [{"formula": "VPt2", "space_group": "Immm", "share_of_atoms": 0.6, "formation_energy_eV_per_atom": -0.615, "structure_is_from": "the Materials Project"}, {"formula": "VFePt2", "space_group": "Pmmn", "share_of_atoms": 0.4, "formation_energy_eV_per_atom": -0.55, "structure_is_by_analogy": true}], "energy_above_that_mixture_meV_per_atom": 55}, "structure": {"cell": {"a": 7.235, "b": 4.446, "c": 9.461, "beta": 108.77}, "sites": [["V", "2e", 0.0925, 0.25, 0.235], ["V", "2e", 0.296, 0.25, 0.0269], ["V", "2e", 0.6905, 0.25, 0.624], ["Fe", "2e", 0.8957, 0.25, 0.434], ["Pt", "2e", 0.0842, 0.25, 0.7239], ["Pt", "2e", 0.2893, 0.25, 0.5289], ["Pt", "2e", 0.4849, 0.25, 0.3291], ["Pt", "2e", 0.5028, 0.25, 0.8388], ["Pt", "2e", 0.7059, 0.25, 0.1367], ["Pt", "2e", 0.9004, 0.25, 0.9306]], "relaxed_in": "r²SCAN", "before_relaxation": {"source": "a calculated one from the Alexandria database", "space_group": "P2_1/m", "cell": {"a": 7.268, "b": 4.461, "c": 9.477, "beta": 108.49}, "sites": [["V", "2e", 0.0952, 0.25, 0.2353], ["V", "2e", 0.2952, 0.25, 0.0304], ["V", "2e", 0.6931, 0.25, 0.6257], ["Fe", "2e", 0.8974, 0.25, 0.4335], ["Pt", "2e", 0.0835, 0.25, 0.7236], ["Pt", "2e", 0.288, 0.25, 0.5279], ["Pt", "2e", 0.4867, 0.25, 0.3306], ["Pt", "2e", 0.5046, 0.25, 0.8394], ["Pt", "2e", 0.7065, 0.25, 0.1374], ["Pt", "2e", 0.9013, 0.25, 0.9307]]}}, "run_times": {"relaxation_and_ground_state": ["The learned potential PET-OMat, first guess at the structure, which DFT may not use (20 atoms): 13 s on 4 vCPUs (AMD EPYC).", "Our DFT code, r²SCAN single point, 2 runs (20 atoms, 36 k-points, spin-polarised): 22 to 25 s each on 4 vCPUs (AMD EPYC).", "Our DFT code, r²SCAN single point, 17 runs: from 8 s (20 atoms, 144 k-points, light settings) to 2.0 min (40 atoms, 84 k-points, spin-polarised, light settings) on 16 vCPUs (AMD EPYC), summing to 11 min.", "Our DFT code, r²SCAN relaxation, 3 runs (spin-polarised): from 30 s (20 atoms, 140 k-points, 5 steps) to 38 s (40 atoms, 70 k-points, 6 steps) on 16 vCPUs (AMD EPYC), summing to 1.8 min.", "Our DFT code, r²SCAN relaxation, with its SCF unconverged (20 atoms, 140 k-points, spin-polarised, 3 steps): 4.9 min on 16 vCPUs (AMD EPYC).", "Our DFT code, r²SCAN relaxation (20 atoms, 140 k-points, spin-polarised, 9 steps): 16 min on 32 vCPUs (AMD EPYC).", "Our DFT code, r²SCAN single point with band energies (20 atoms, 320 k-points, bands at 234 k-points, spin-polarised): 61 s on 16 vCPUs (AMD EPYC).", "Our DFT code, r²SCAN single point with density of states (20 atoms, 72 k-points, 576-point k-mesh for the density of states, spin-polarised): 27 s on 16 vCPUs (AMD EPYC).", "Our DFT code, r²SCAN+SOC single point with density of states (20 atoms, 72 k-points, 576-point k-mesh for the density of states): 1.8 min on 16 vCPUs (AMD EPYC).", "Together these used 14 vCPU-hours."]}}